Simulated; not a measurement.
{"formula": "Mg3Si4O10(OH)2", "space_group": "P-1", "property": "phonon spectrum", "method": {"name": "harmonic phonons by finite displacements in r²SCAN+rVV10", "program": "The DFT code for the forces and phonopy 4.13 for the interpolation, with our own scripts for the force constants and sums", "known_error": "In our tests of r²SCAN on insulators without moments, the highest optical frequency at Γ, without any longitudinal shift, was typically 1.3% from the measured one (91 crystals) and the entropy at 298 K 1.2% (62), with nine in ten within about 6 and 4%, but one soft polar mode was 30% too low."}, "notes": ["The force constants are from frozen waves at 8 distinct wavevectors, on a superlattice that is at least 10 Å across.", "The LO–TO splitting is from Born charges and ε∞ found by perturbation theory with r²SCAN.", "The optical frequencies at Γ are without the shift of the longitudinal modes.", "The sums over the modes are given whether or not the crystal survives to each temperature, and leave out anharmonicity and thermal expansion.", "An instability between the calculated wavevectors could be missed, as could a weak one to a uniform strain.", "The Debye temperature is that of a Debye spectrum with the same mean frequency, and can lie far from the usual one, which rests on the sound waves.", "The dispersion's lines are in the reciprocal axes of the conventional cell, and run from Γ up to the wave that doubles the primitive cell. A point with * is interpolated, which is least sure for the lowest branches, and can make a real mode imaginary. At ζ = 0 the longitudinal modes have their shift for that direction.", "Wavevectors q are in the reciprocal axes of the conventional cell.", "The remaining notes are on the crystal's structure and ground state.", "The gap in r²SCAN+rVV10 is typically 20 to 30% too narrow, by our tests."], "caution": "Some of these results are doubtful; see the notes after them.", "structure": {"cell": {"a": 5.274, "b": 5.273, "c": 9.343, "alpha": 84.03, "beta": 79.78, "gamma": 60.15}, "sites": [["Mg", "1a", 0, 0, 0], ["Mg", "2i", 0.3334, 0.3334, 0.9998], ["H", "2i", 0.0649, 0.3403, 0.7808], ["Si", "2i", 0.2464, 0.9888, 0.2952], ["Si", "2i", 0.4206, 0.6781, 0.7048], ["O", "2i", 0.0335, 0.3379, 0.8854], ["O", "2i", 0.1044, 0.8795, 0.6466], ["O", "2i", 0.2987, 0.9958, 0.1188], ["O", "2i", 0.3689, 0.6717, 0.8812], ["O", "2i", 0.3633, 0.1849, 0.3555], ["O", "2i", 0.4282, 0.6532, 0.3535]], "relaxed_in": "r²SCAN+rVV10", "starting_structure": "a measured one from the Crystallography Open Database"}, "values": {"has_imaginary_modes": null, "highest_frequency_cm-1": 3823, "optical_frequencies_at_gamma_cm-1": [109, 120, 122, 131, 170, 178, 201, 230, 233, 263, 293, 294, 308, 320, 336, 340, 346, 350, 367, 378, 378, 380, 388, 392, 401, 425, 434, 436, 447, 451, 457, 466, 474, 488, 510, 517, 519, 521, 668, 673, 674, 676, 680, 687, 788, 792, 795, 799, 913, 913, 945, 1022, 1022, 1026, 1029, 1055, 1094, 1095, 3822, 3822], "highest_longitudinal_frequency_at_gamma_cm-1": 3823, "frequencies_at_zone_boundary_cm-1": {"q = (0, 0, 1/2)": [13, 43, 56, 107, 110, 122, 132, 170, 182, 187, 227, 232, 268, 295, 300, 305, 318, 336, 344, 344, 348, 367, 375, 382, 383, 388, 395, 399, 433, 435, 437, 446, 452, 457, 466, 474, 508, 510, 518, 521, 550, 667, 672, 673, 676, 680, 694, 788, 792, 795, 799, 913, 913, 1022, 1022, 1026, 1029, 1056, 1056, 1094, 1095, 3822, 3823], "q = (1/2, 1/2, 0)": [89, 116, 146, 169, 200, 204, 220, 223, 238, 242, 244, 276, 282, 293, 293, 298, 310, 316, 319, 326, 334, 346, 349, 380, 384, 395, 398, 401, 423, 424, 429, 437, 443, 452, 493, 498, 507, 511, 522, 570, 588, 627, 648, 654, 666, 696, 700, 713, 727, 818, 822, 921, 927, 967, 988, 1024, 1028, 1103, 1122, 1140, 1142, 3821, 3821], "q = (1/2, 0, 0)": [90, 109, 143, 178, 196, 198, 217, 223, 238, 242, 264, 269, 280, 287, 289, 306, 314, 323, 324, 325, 330, 342, 360, 364, 370, 377, 398, 419, 422, 428, 429, 439, 447, 456, 481, 494, 510, 519, 521, 560, 596, 638, 644, 655, 658, 702, 708, 708, 721, 816, 824, 921, 935, 948, 998, 1022, 1023, 1111, 1116, 1141, 1145, 3821, 3821], "q = (0, 1/2, 0)": [92, 104, 148, 165, 201, 207, 222, 224, 239, 241, 246, 276, 283, 285, 291, 294, 313, 320, 323, 325, 334, 345, 351, 378, 384, 391, 399, 402, 424, 424, 426, 437, 443, 452, 495, 498, 507, 510, 522, 570, 589, 638, 646, 653, 656, 699, 703, 714, 724, 817, 823, 916, 926, 971, 988, 1022, 1023, 1111, 1115, 1142, 1145, 3821, 3821], "q = (1/2, 0, 1/2)": [96, 104, 143, 177, 193, 199, 214, 219, 238, 242, 271, 278, 285, 285, 287, 305, 313, 323, 323, 326, 328, 342, 361, 366, 369, 381, 397, 419, 420, 428, 429, 437, 447, 456, 480, 494, 510, 519, 520, 561, 595, 639, 646, 652, 658, 705, 706, 709, 717, 815, 824, 930, 942, 942, 991, 1022, 1023, 1115, 1119, 1138, 1142, 3821, 3822], "q = (1/2, 1/2, 1/2)": [96, 110, 158, 162, 200, 204, 216, 224, 239, 240, 245, 283, 286, 289, 292, 294, 313, 316, 319, 327, 332, 346, 353, 378, 381, 391, 399, 402, 421, 425, 428, 437, 442, 453, 494, 498, 507, 510, 522, 570, 587, 627, 648, 654, 666, 699, 703, 714, 719, 820, 820, 925, 935, 969, 976, 1024, 1028, 1106, 1126, 1136, 1141, 3820, 3822], "q = (0, 1/2, 1/2)": [98, 99, 148, 163, 199, 209, 217, 223, 237, 246, 249, 277, 281, 291, 294, 299, 310, 316, 321, 324, 332, 349, 350, 380, 382, 392, 400, 400, 423, 424, 425, 436, 443, 452, 494, 498, 506, 510, 521, 572, 589, 637, 648, 650, 660, 701, 704, 714, 715, 814, 825, 928, 938, 963, 979, 1022, 1023, 1115, 1121, 1136, 1141, 3820, 3822]}, "dispersion_cm-1": {"(ζ, 0, 0)": {"ζ = 0": [0, 0, 0, 109, 120, 121, 131, 170, 178, 201, 230, 233, 263, 293, 294, 308, 320, 336, 340, 346, 350, 367, 378, 378, 381, 388, 392, 407, 425, 434, 436, 451, 457, 457, 474, 488, 510, 517, 519, 521, 574, 667, 674, 676, 680, 687, 698, 788, 792, 795, 799, 913, 913, 946, 1022, 1023, 1029, 1055, 1094, 1095, 1157, 3822, 3822], "ζ = 1/4*": [70, 85, 111, 155, 159, 190, 193, 206, 215, 232, 239, 242, 265, 269, 283, 290, 293, 312, 334, 338, 356, 364, 367, 378, 381, 391, 401, 409, 422, 431, 435, 440, 451, 470, 477, 505, 510, 516, 528, 537, 578, 628, 654, 661, 666, 694, 702, 757, 767, 804, 812, 920, 932, 938, 1022, 1024, 1027, 1071, 1109, 1114, 1157, 3821, 3822], "ζ = 1/2": [90, 109, 143, 178, 196, 198, 217, 223, 238, 242, 264, 269, 280, 287, 289, 306, 314, 323, 324, 325, 330, 342, 360, 364, 370, 377, 398, 419, 422, 428, 429, 439, 447, 456, 481, 494, 510, 519, 521, 560, 596, 638, 644, 655, 658, 702, 708, 708, 721, 816, 824, 921, 935, 948, 998, 1022, 1023, 1111, 1116, 1141, 1145, 3821, 3821]}, "(0, ζ, 0)": {"ζ = 0": [0, 0, 0, 109, 120, 121, 131, 170, 178, 201, 230, 233, 263, 293, 294, 308, 320, 336, 340, 346, 350, 367, 378, 379, 380, 388, 393, 402, 428, 434, 436, 449, 457, 464, 474, 488, 510, 517, 517, 521, 575, 671, 674, 676, 680, 687, 694, 788, 792, 795, 799, 913, 913, 945, 1022, 1023, 1029, 1055, 1094, 1095, 1159, 3822, 3822], "ζ = 1/4*": [71, 86, 109, 157, 158, 190, 194, 206, 216, 233, 237, 247, 255, 261, 275, 296, 305, 323, 329, 339, 354, 356, 374, 377, 381, 388, 405, 412, 414, 430, 438, 448, 452, 460, 479, 507, 510, 514, 525, 541, 577, 629, 656, 660, 665, 696, 699, 757, 768, 804, 812, 912, 932, 944, 1022, 1024, 1025, 1071, 1108, 1116, 1158, 3821, 3822], "ζ = 1/2": [92, 104, 148, 165, 201, 207, 222, 224, 239, 241, 246, 276, 283, 285, 291, 294, 313, 320, 323, 325, 334, 345, 351, 378, 384, 391, 399, 402, 424, 424, 426, 437, 443, 452, 495, 498, 507, 510, 522, 570, 589, 638, 646, 653, 656, 699, 703, 714, 724, 817, 823, 916, 926, 971, 988, 1022, 1023, 1111, 1115, 1142, 1145, 3821, 3821]}, "(0, 0, ζ)": {"ζ = 0": [0, 0, 0, 109, 121, 122, 131, 170, 178, 201, 230, 233, 265, 293, 294, 308, 320, 336, 340, 346, 350, 367, 378, 378, 381, 388, 395, 401, 434, 435, 436, 448, 453, 457, 466, 474, 507, 510, 517, 521, 549, 668, 673, 674, 676, 680, 692, 788, 792, 795, 799, 913, 913, 1022, 1022, 1026, 1029, 1055, 1056, 1094, 1095, 3822, 3823], "ζ = 1/4*": [9, 29, 38, 109, 115, 122, 131, 170, 180, 194, 228, 233, 267, 292, 299, 306, 319, 336, 341, 346, 349, 367, 376, 380, 383, 388, 395, 400, 434, 435, 437, 447, 453, 457, 466, 474, 507, 510, 518, 521, 549, 667, 673, 673, 676, 680, 693, 788, 792, 795, 799, 913, 913, 1022, 1022, 1026, 1029, 1055, 1056, 1094, 1095, 3822, 3823], "ζ = 1/2": [13, 43, 56, 107, 110, 122, 132, 170, 182, 187, 227, 232, 268, 295, 300, 305, 318, 336, 344, 344, 348, 367, 375, 382, 383, 388, 395, 399, 433, 435, 437, 446, 452, 457, 466, 474, 508, 510, 518, 521, 550, 667, 672, 673, 676, 680, 694, 788, 792, 795, 799, 913, 913, 1022, 1022, 1026, 1029, 1056, 1056, 1094, 1095, 3822, 3823]}}, "density_of_states": {"bin_width_cm-1": 200, "percent_of_modes": [10, 32, 23, 13, 8, 10, 0, 0, 0, 0, 0, 0, 0, 0, 0, 0, 0, 0, 0, 3]}, "mean_frequency_cm-1": 620, "mean_frequency_by_element_cm-1": {"Mg": 353, "H": 1639, "Si": 600, "O": 523}, "debye_temperature_of_the_mean_frequency_K": 1189, "widest_gap_cm-1": 2661, "branch_groups": [{"branches": 41, "range_cm-1": [0, 596], "kinetic_energy_percent": {"O": 63, "Mg": 21, "Si": 14}}, {"branches": 10, "range_cm-1": [617, 835], "kinetic_energy_percent": {"Si": 34, "H": 33, "O": 31}}, {"branches": 10, "range_cm-1": [910, 1159], "kinetic_energy_percent": {"O": 72, "Si": 28}}, {"branches": 2, "range_cm-1": [3820, 3823], "kinetic_energy_percent": {"H": 94}}], "zero_point_energy_meV_per_atom": 115.3, "vibrational_free_energy_meV_per_atom": {"50 K": 115, "100 K": 115, "200 K": 110, "298 K": 100, "600 K": 41, "1000 K": -88}, "vibrational_entropy_J_per_K_mol_atoms": {"50 K": 0.4, "100 K": 1.9, "200 K": 7.0, "298 K": 12.2, "600 K": 25.0, "1000 K": 36.2}, "isochoric_heat_capacity_J_per_K_mol_atoms": {"50 K": 1.0, "100 K": 4.2, "200 K": 10.9, "298 K": 15.2, "600 K": 20.8, "1000 K": 22.9}, "isochoric_specific_heat_at_298_K_J_per_g_K": 0.839, "mean_on_site_force_constant_N_per_m": {"Mg": 202, "H": 289, "Si": 760, "O": 377}, "rms_displacement_along_one_axis_at_298_K_Å": null, "rms_displacement_along_one_axis_at_0_K_Å": null, "rms_displacement_by_axis_at_298_K_Å": null}, "measured": ["The measured standard entropy is 12.42 J/(K·mol of atoms), at 298 K (assessed by Robie and Hemingway, U.S. Geological Survey Bulletin 2131, 1995).", "A measured entropy includes any share of the spins and of the conduction electrons, and what expansion adds, which a value at a fixed volume leaves out.", "Measured: heat capacity 332 J/(mol K) (talc, 273 to 373 K, mean over 32-212 F).", "Measured: heat capacity 330 J/(mol K) (talc, 273 to 373 K, mean over range).", "Measured: standard entropy 261.24 J/(mol K) (talc, 298 K, adjusted for consistency with phase equilibria).", "Measured: standard entropy 260.8 J/(mol K) (298.15 K, evaluated compilation).", "Measured: standard entropy 260.8 J/(mol K), or 12.42 J/(K·mol of atoms) (298.15 K, evaluated compilation)."], "ground_state": {"method": "r²SCAN+rVV10", "program": "dft", "energy_above_hull_meV_per_atom": 0, "magnetic_order": "none"}, "notes_on_the_results": {"notes": ["The mode of 13 cm⁻¹ at q = (0, 0, 1/2) is within the calculation's noise of zero, and so might be imaginary.", "The zone's boundary is listed only where a wave doubles the cell. The softest mode there has 51% of its kinetic energy on O, 29% on Si and 19% on Mg.", "A mode at Γ or on the zone's boundary is too soft, beside the calculation's noise, to be sure of its frequency or that it's real, so the displacements are unsettled and may be far off, and the sums at 50 to 200 K are less sure than the rest."]}, "run_times": {"this_property": ["r²SCAN+rVV10 single point, 298 runs: from 7 s (21 atoms, 96 k-points) to 23 s (42 atoms, 48 k-points) on 16 vCPUs (AMD EPYC), summing to 79 min.", "r²SCAN DFPT permittivity and Born charges with their ground state (21 atoms, 60 k-points, further k-points of its own for the field's response): 15 s on 16 vCPUs (AMD EPYC).", "phonopy, phonon spectrum and thermal properties from given force constants (21 atoms): 10 s on 4 vCPUs (AMD EPYC).", "phonopy, phonon density of states from given force constants (21 atoms): 5 s on 4 vCPUs (AMD EPYC).", "phonopy, phonon dispersion from given force constants (21 atoms): 2 s on 4 vCPUs (AMD EPYC).", "Together these used 21 vCPU-hours."]}}